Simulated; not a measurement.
{"property": "migration barrier of a dopant or an impurity", "host": "GaSb", "host_structure": "zinc-blende", "guest": "Pd", "defect": "interstitial Pd", "charge": 0, "unpaired_electrons": 0, "choice_of_charge": "A rough first look in r²SCAN tried the charges +2, +1 and 0, and set aside +2 and +1, for which it had no lowest form that held its carriers. This one was taken as the only one left. It needn't be the stable one at a given Fermi level.", "definition": "The highest point of the lowest path that was found on which the guest can travel without end in at least one direction, counted from the defect's lowest form (a form is a relaxed local minimum), at a fixed charge and spin. As for diffusion in equilibrium, the path needn't pass through that form, though a guest that starts there has to get out of it first. The guest may take a host atom's site while that atom stays beside it (within 3.3 Å for the lowest form, unless the path has a lower one, and about 4.7 Å on the way, or 0.3 Å more in the larger cell). It leaves out the energy to form the defect, and any trapping at others.", "method": "Plane-wave PAW DFT in our DFT code, on the host's r²SCAN lattice, with the supercell fixed and all atoms free. Forms were relaxed from many starts and joined by climbing-image elastic bands, in r²SCAN at 420 eV, in 64 sites with 2×2×2 k-points. The search then went on from its low forms and hops in 128 sites with one mean-value k-point. In all it took 51 relaxations and 17 bands in r²SCAN. r²SCAN's barrier is from single points on the deciding structures, at 520 eV with 2×2×2 k-points. HSE06's adds to each of those the change from r²SCAN to HSE06 in the 64-site cell, where both relaxed the forms and the bands. HSE06 had no search of its own. The barrier has no spin polarisation. Single points at 420 eV, with the searches' k-points, then tested the lowest form and the highest saddle against r²SCAN's triplet and, if that lay under 2.5 eV above, against a start with opposite spins. Warnings about magnetism can come from those. There is no zero-point, thermal, spin–orbit or added dispersion term.", "known_errors": "Against measured barriers of interstitials, r²SCAN missed 13 in covalent semiconductors, mostly silicon, by 0.11 eV on average (at worst 0.75 too low); 5 of H, Li and He in TiO₂, SnO₂ and In₂O₃ by 0.42 eV on average (at worst 1.15 too low); and 10 loosely measured ones, most in nitrides, by 0.43 eV on average (at worst 1.15 too low). HSE06 did about as well. None was of a halogen or in HfO₂, ZrO₂ or Al₂O₃, and a measured barrier can include trapping or be along a harder direction. The search can miss a lower form or path. A second one, with other random starts and twice the effort, moved 3 of 97 barriers by over 0.1 eV. VASP, on the same structures, came within 0.02 eV of 18 r²SCAN barriers of closed-shell defects in hosts with a gap, on average, and 0.11 at worst.", "migration_barrier_eV": {"r2SCAN": 0.35, "HSE06": 0.32}, "r2SCAN_barrier_is_for_travel": "in all three dimensions", "directions": {"about": "These are r²SCAN's as relaxed, and those by extent count from form A. Directions and planes are in the conventional cell, and stand for their equivalents, which together may span more dimensions than one path does. All but the lowest had a lighter search, and so are upper bounds.", "r2SCAN_barriers_by_extent_of_travel_eV": {"in all three dimensions": 0.37}}, "path": {"about": "Structures and energies here are r²SCAN's as relaxed, before the final single points, and energies count from form A. A letter stands for all of a form's copies by symmetry, and a hop may be taken either way. Up to five of the lowest forms are listed, with those on the path. Other atoms than those named may lie well off their sites. A hop's end can differ from its form's energy, since with few k-points the copies do, and since nearly alike structures count as one form.", "forms": {"A": {"r2SCAN_energy_eV": 0.0, "is": "Pd between the sites. Nearest to the guest are 3 Ga at 2.55 to 2.56 Å and 3 Sb at 2.73 Å."}}, "hops": [{"hop": 1, "between": ["A", "A"], "largest_moves": "Pd by 2.7 Å", "r2SCAN_energies_along_it_eV": [0.07, 0.23, 0.37, 0.37, 0.3, 0.14, 0.07], "is_the_highest": true}, {"hop": 2, "between": ["A", "A"], "largest_moves": "Pd by 1.7 Å", "r2SCAN_energies_along_it_eV": [0.07, 0.12, 0.19, 0.08, 0.0]}], "a_sequence_of_hops_that_repeats": [1, 2], "at_the_highest_saddle": "Nearest to the guest are 4 Sb at 2.60 to 2.91 Å and 3 Ga at 2.63 to 2.91 Å."}, "r2SCAN_as_relaxed_by_sites_in_the_supercell_eV": {"64": 0.35, "128": 0.37, "64, for the larger cell's form and saddle": 0.35}, "structures": {"about": "The cells are the host's r²SCAN ones. The atoms are those within 4.5 Å of the guest, in Å from it, as r²SCAN relaxed them. The saddle needn't lie beside the lowest form.", "space_group": "F-43m (216)", "conventional_cell_ang": [[6.132, 0.0, 0.0], [0.0, 6.132, 0.0], [0.0, 0.0, 6.132]], "supercell_ang": [[0.0, 12.265, 12.265], [12.265, 0.0, 12.265], [12.265, 12.265, 0.0]], "lowest_form": ["Pd 0.00 0.00 0.00", "Ga -2.15 -0.97 -0.97", "Ga 0.97 2.16 -0.97", "Ga 0.97 -0.97 2.16", "Sb -0.59 0.61 -2.59", "Sb 2.59 0.61 0.61", "Sb -0.59 -2.59 0.61", "Ga -2.09 2.10 2.10", "Sb -3.66 0.58 0.58", "Sb -0.57 3.67 0.58", "Sb -0.57 0.58 3.67", "Ga 4.04 -0.95 -0.95", "Ga 0.96 -0.95 -4.04", "Ga 0.96 -4.04 -0.95", "Sb 2.46 -2.46 -2.46"], "highest_saddle": ["Pd 0.00 0.00 0.00", "Sb 1.49 1.36 1.65", "Ga -0.20 2.63 -0.06", "Sb -1.83 1.16 -1.71", "Ga 2.75 -0.30 -0.06", "Sb 1.25 -1.90 -1.67", "Sb -1.76 -1.87 1.36", "Ga -0.19 -0.30 2.89", "Ga -0.29 -0.39 -3.23", "Ga -3.36 -0.37 -0.16", "Ga -0.27 -3.47 -0.15"]}, "warnings_in_any_run_including_those_set_aside": {"cutoff_below_recommended": "The cutoff of 420 eV is below the recommended 500 eV.", "lost_moment": "An atom or the cell lost its initial magnetic moment.", "neb_end_point": "The last end point has a residual force of 0.0637 eV/Å, so the barrier from this end point is underestimated.", "no_starting_moments": "The calculation may have missed a lower-energy magnetic state."}, "run_times": ["a first look at one charge, with several r²SCAN relaxations side by side, in our DFT code (65 atoms): 1,346 s on 16 vCPUs (AMD EPYC).", "a stretch of the search, which is many r²SCAN relaxations and elastic bands, in our DFT code, 3 runs (65 to 129 atoms): 2,086 to 6,283 s each on 16 vCPUs (AMD EPYC).", "r²SCAN single point, in our DFT code, 2 runs (65 atoms): 100 to 106 s each on 16 vCPUs (AMD EPYC).", "r²SCAN single point, at the higher cutoff and on the finer mesh, in our DFT code, 3 runs (129 atoms): 301 to 318 s each on 16 vCPUs (AMD EPYC).", "relaxations in r²SCAN and then in HSE06, in our DFT code (65 atoms): 537 s on 16 vCPUs (AMD EPYC).", "elastic bands in r²SCAN and then in HSE06, with their ends' relaxations, in our DFT code, 2 runs (65 atoms): 706 to 1,059 s each on 32 vCPUs (AMD EPYC, Intel Xeon).", "HSE06 single point, in our DFT code (65 atoms): 402 s on 16 vCPUs (AMD EPYC).", "r²SCAN single points that test a closed shell against spin-polarised states, in our DFT code (129 atoms): 510 s on 16 vCPUs (AMD EPYC).", "r²SCAN and HSE06 single points that test a closed shell against spin-polarised states, in our DFT code, 2 runs (65 atoms): 2,282 to 2,992 s each on 16 vCPUs (AMD EPYC)."]}